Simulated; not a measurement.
{"formula": "HgAu2F8", "space_group": "P4/mcc", "property": "Seebeck coefficient against doping and temperature", "of": {"carriers": "holes"}, "method": {"name": "Boltzmann equation at a constant relaxation time, on HSE06's bands with spin–orbit coupling, as our own script fitted them to its levels and r²SCAN's", "program": "The DFT code and BoltzTraP2 26.3.1", "known_error": "In our only tests with gaps over 1 eV in r²SCAN, on three oxides and TiCoSb, whose gaps reach 2.2 eV, it fell short of all 14 measured coefficients, typically by a third. Our checks add no k-points between the lines that a note describes, so a value can occasionally be off by several times what they show, above all where many bands cross near an edge, as in a supercell."}, "notes": ["Each mass is that of one parabolic band with as many holes and the same conductivity or Seebeck coefficient.", "The values without an axis are for grains of all orientations side by side.", "While one sign of carrier conducts, the coefficient depends on how the relaxation time changes with energy, and not on its length. The second set of values has scattering in proportion to the density of states, which in doped crystals missed measurements by more, nearly always falling short, and sometimes had the wrong sign.", "Doping only moves the Fermi level in the static crystal's bands, which is crude at 10²¹ per cm³. Phonon drag and polarons are left out, and whether the crystal can be so doped or so heated isn't calculated.", "The remaining notes are on the crystal's structure and ground state.", "In our tests on compounds of Rh, Ir, Pd, Pt or Au with oxygen or a halogen, the gap in r²SCAN was typically 30 to 50% narrower than HSE06's, which may itself be too wide.", "With spin–orbit coupling a gap in r²SCAN is usually too narrow, so it needn't be nearer the real one than the gap without."], "caution": "Some of these results are doubtful; see the notes after them.", "values": {"net_doping_per_cm3": [1e+18, 1e+19, 1e+20, 1e+21], "seebeck_coefficient_microvolt_per_K": {"300 K": [687, 490, 298, 141], "600 K": [803, 605, 408, 219], "900 K": [845, 647, 448, 252]}, "seebeck_coefficient_with_scattering_by_density_of_states_microvolt_per_K": {"300 K": [578, 380, 190, 46], "600 K": [710, 512, 316, 138], "900 K": [780, 582, 385, 196]}, "seebeck_coefficient_by_axis_microvolt_per_K": {"a": {"300 K": [700, 502, 311, 155], "600 K": [815, 617, 419, 229], "900 K": [852, 654, 455, 258]}, "c": {"300 K": [648, 450, 257, 82], "600 K": [740, 541, 343, 151], "900 K": [795, 597, 399, 205]}}, "conductivity_over_relaxation_time_1e18_per_ohm_m_s": {"300 K": [0.0072, 0.071, 0.69, 5.3], "600 K": [0.0043, 0.043, 0.42, 3.8], "900 K": [0.0032, 0.032, 0.31, 3.0]}, "conductivity_over_relaxation_time_by_axis_1e18_per_ohm_m_s": {"a": {"300 K": [0.0081, 0.081, 0.78, 6.4], "600 K": [0.0054, 0.054, 0.53, 5.0], "900 K": [0.0042, 0.042, 0.41, 3.9]}, "c": {"300 K": [0.0053, 0.053, 0.49, 3.0], "600 K": [0.002, 0.02, 0.2, 1.5], "900 K": [0.0011, 0.011, 0.11, 0.97]}}, "fermi_level_below_the_valence_band_top_eV": {"300 K": [-0.14, -0.08, -0.01, 0.06], "600 K": [-0.36, -0.24, -0.12, 0.01], "900 K": [-0.6, -0.42, -0.24, -0.05]}, "conductivity_mass_in_electron_masses": {"300 K": [3.9, 3.9, 4.1, 5.3], "600 K": [6.6, 6.6, 6.7, 7.4], "900 K": [8.9, 8.9, 9.0, 9.5]}, "seebeck_mass_in_electron_masses": {"300 K": [4.5, 4.5, 4.7, 5.6], "600 K": [5.5, 5.5, 5.5, 5.6], "900 K": [5.1, 5.1, 5.1, 5.0]}, "highest_power_factor_over_relaxation_time_1e10_W_per_m_K2_s": {"300 K": 11, "600 K": 18, "900 K": 19}, "doping_at_that_power_factor_per_cm3": {"300 K": 1e+21, "600 K": 1e+21, "900 K": 1e+21}, "seebeck_coefficient_at_that_power_factor_microvolt_per_K": {"300 K": 141, "600 K": 219, "900 K": 252}, "gap_of_these_bands_eV": 3.5}, "structure": {"cell": {"a": 5.786, "c": 10.452}, "sites": [["Hg", "2a", 0, 0, 0.25], ["Au", "4e", 0, 0.5, 0], ["F", "16n", 0.152, 0.3131, 0.1286]], "relaxed_in": "r²SCAN", "starting_structure": "a measured one from the Crystallography Open Database"}, "ground_state": {"method": "r²SCAN", "program": "dft", "energy_above_hull_meV_per_atom": 0, "magnetic_order": "none"}, "notes_on_the_results": {"notes": ["The bands are r²SCAN's, corrected by a fit to HSE06's own levels at 36 k-points. Near the edges the fit misses a point that is left out of it by about 2 meV, on average.", "The bands have a gap of 3.50 eV, against a gap of 1.97 eV in r²SCAN with spin–orbit coupling.", "Within 0.3 eV of their top, the valence bands have maxima at M (one valley), at Γ (one valley, 0.03 eV lower), at Z (one valley, 0.08 eV lower), at Γ (one valley, 0.13 eV lower) and further off at other points. Valleys with a barrier of under 15 meV between them count as one. Where two bands cross, the interpolation can make the crossing look like a valley.", "The sums count the calculated bands' states within 1.2 eV of the band edges, with BoltzTraP2's limit on the Fermi function's argument (fd._FD_XMAX) set to 60. For the second set, our script finds the mean squared velocity at each energy in bins of 0.005 meV, on up to eight randomly shifted k-meshes.", "BoltzTraP2 interpolated the bands from 279 k-points that symmetry leaves distinct, and misses further points near the edges by about 1 meV. The crystal's lattice planes lie up to 10.5 Å apart, so each k-point near a band edge was put on a line of 16 across the zone, at right angles to those planes. As a check, the sums were repeated with lines of half as many, and with a Fourier series that is smoother from one line to the next, each time with other random shifts. That changes the given tables of Seebeck coefficients and conductivities by 3% or less, with a coefficient's size taken as at least 86 μV/K and at most 500.", "The highest power factor is sought among the dopings of 10¹⁷ to 10²¹ per cm³ that give the coefficient the carriers' own sign, and leave the Fermi level within 0.5 eV of the gap. At 300, 600 and 900 K it is still rising at one of those limits.", "The remaining notes are on the crystal's structure and ground state.", "Learned potentials relaxed some other structures of this formula and put them higher, and DFT didn't calculate them, so one may still be lower."]}, "run_times": {"this_property": ["r²SCAN+SOC single point with band energies, 4 runs (22 atoms, 36 k-points): from 26 s (bands at 6 k-points) to 66 s (bands at 39 k-points) on 16 vCPUs (Intel Xeon), summing to 3.1 min.", "Gaussian-process model of a hybrid's correction to the bands, 3 runs: 1 to 2 s each on 4 vCPUs (AMD EPYC), summing to 4 s.", "HSE06+SOC single point with band energies, 5 runs (22 atoms, 18 k-points, bands at 6 k-points, light settings): 96 s to 2.7 min each on 32 vCPUs (Intel Xeon), summing to 10 min.", "r²SCAN+SOC single point with band energies, 4 runs (22 atoms, 36 k-points): from 45 s to 2.4 min (both of those: bands at 55 k-points) on 16 vCPUs (Intel Xeon), summing to 6.2 min.", "BoltzTraP2, band interpolation and Boltzmann transport, 3 runs (22 atoms, 17 bands): from 25 s (155 irreducible k-points) to 29 s (279 irreducible k-points) on 4 vCPUs (AMD EPYC), summing to 81 s.", "BoltzTraP2, band interpolation and search for valleys (22 atoms, 17 bands, 64 irreducible k-points): 3 s on 4 vCPUs (AMD EPYC).", "Together these used 8.1 vCPU-hours."]}}